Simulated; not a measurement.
{"formula": "AgHg2InS4", "space_group": "Cm", "property": "Seebeck coefficient against doping and temperature", "of": {"carriers": "holes"}, "method": {"name": "Boltzmann equation at a constant relaxation time, on HSE06's bands with spin–orbit coupling, as our own script fitted them to its levels and r²SCAN's", "program": "The DFT code and BoltzTraP2 26.3.1", "known_error": "In our tests on five undoped semimetals at 300 K, it had the wrong sign in two, and missed the measured coefficients by 8 to 79 μV/K, while it gave another, Fe₂VAl, a false gap of about 1 eV. In later tests with the DFT code on ScAs and WSi₂, whose bands overlap by over 1 eV, it had the right signs, and missed their small coefficients by up to 7 μV/K. In our tests on 16 doped crystals with gaps under 1 eV in r²SCAN, it missed 66 measured coefficients by 20 μV/K in the median, and nine in ten by under 70."}, "notes": ["BoltzTraP2 interpolated the bands from 372 k-points that symmetry leaves distinct, and misses further points near the edges by about 1 meV.", "Each mass is that of one parabolic band with as many holes and the same conductivity or Seebeck coefficient. Those are of the holes alone, and count the undoped crystal's own among them.", "The values without an axis are for grains of all orientations side by side. In so low a symmetry the axes are the conductivity's principal ones, which are found anew at each doping and temperature.", "While one sign of carrier conducts, the coefficient depends on how the relaxation time changes with energy, and not on its length. The second set of values has scattering in proportion to the density of states, which in doped crystals missed measurements by more, nearly always falling short, and sometimes had the wrong sign.", "The highest power factor is sought among the dopings of 10¹⁷ to 10²¹ per cm³ that give the coefficient the carriers' own sign, and leave the Fermi level within 0.5 eV of the gap.", "Doping only moves the Fermi level in the static crystal's bands, which is crude at 10²¹ per cm³. Phonon drag and polarons are left out, and whether the crystal can be so doped or so heated isn't calculated.", "The remaining notes are on the crystal's structure and ground state.", "r²SCAN+rVV10 puts Cu's and Ag's filled d levels too high, so such a compound's gap is typically 0.6 to 1.1 eV too narrow, and can close."], "caution": "Some of these results are doubtful; see the notes after them.", "values": {"net_doping_per_cm3": [1e+18, 1e+19, 1e+20, 1e+21], "seebeck_coefficient_microvolt_per_K": {"300 K": [492, 298, 134, 49], "600 K": [604, 412, 227, 91], "900 K": [65, 464, 288, 126]}, "seebeck_coefficient_with_scattering_by_density_of_states_microvolt_per_K": {"300 K": [417, 225, 69, 16], "600 K": [379, 327, 147, 45], "900 K": [-428, 48, 202, 72]}, "seebeck_coefficient_by_axis_microvolt_per_K": {"best conducting": {"300 K": [487, 294, 132, 49], "600 K": [605, 411, 226, 86], "900 K": [298, 468, 283, 116]}, "second": {"300 K": [517, 322, 148, 28], "600 K": [602, 419, 228, 87], "900 K": [-197, 443, 291, 152]}, "third": {"300 K": [499, 304, 129, 79], "600 K": [592, 418, 235, 136], "900 K": [-274, 453, 326, 168]}}, "conductivity_over_relaxation_time_1e18_per_ohm_m_s": {"300 K": [0.042, 0.41, 3.5, 22], "600 K": [0.031, 0.31, 2.9, 21], "900 K": [0.06, 0.26, 2.5, 20]}, "conductivity_over_relaxation_time_by_axis_1e18_per_ohm_m_s": {"best conducting": {"300 K": [0.1, 1.0, 8.2, 53], "600 K": [0.075, 0.74, 6.8, 50], "900 K": [0.1, 0.61, 5.8, 46]}, "second": {"300 K": [0.013, 0.13, 1.3, 7.5], "600 K": [0.011, 0.11, 1.1, 7.2], "900 K": [0.04, 0.097, 0.91, 7.3]}, "third": {"300 K": [0.01, 0.099, 0.87, 5.0], "600 K": [0.0077, 0.075, 0.7, 5.8], "900 K": [0.039, 0.072, 0.67, 6.4]}}, "undoped_seebeck_coefficient_microvolt_per_K": {"600 K": -429, "900 K": -296}, "undoped_seebeck_coefficient_with_scattering_by_density_of_states_microvolt_per_K": {"600 K": -563, "900 K": -367}, "undoped_seebeck_coefficient_by_axis_microvolt_per_K": {"best conducting": {"600 K": -231, "900 K": -155}, "second": {"600 K": -578, "900 K": -398}, "third": {"600 K": -548, "900 K": -380}}, "undoped_conductivity_over_relaxation_time_1e18_per_ohm_m_s": {"600 K": 0.0055, "900 K": 0.092}, "undoped_conductivity_over_relaxation_time_by_axis_1e18_per_ohm_m_s": {"best conducting": {"600 K": 0.0066, "900 K": 0.11}, "second": {"600 K": 0.0051, "900 K": 0.087}, "third": {"600 K": 0.0047, "900 K": 0.081}}, "undoped_carriers_of_each_sign_per_cm3": {"600 K": 2.2e+16, "900 K": 4.3e+17}, "fermi_level_below_the_valence_band_top_eV": {"300 K": [-0.08, -0.02, 0.06, 0.23], "600 K": [-0.24, -0.12, 0.01, 0.21], "900 K": [-0.41, -0.24, -0.05, 0.19]}, "conductivity_mass_in_electron_masses": {"300 K": [0.67, 0.68, 0.82, 1.3], "600 K": [0.9, 0.91, 0.98, 1.3], "900 K": [1.1, 1.1, 1.1, 1.4]}, "seebeck_mass_in_electron_masses": {"300 K": [0.98, 1.0, 1.1, 1.7], "600 K": [1.2, 1.2, 1.3, 1.6], "900 K": [1.4, 1.4, 1.4, 1.6]}, "highest_power_factor_over_relaxation_time_1e10_W_per_m_K2_s": {"300 K": 6.3, "600 K": 19, "900 K": 32}, "doping_at_that_power_factor_per_cm3": {"300 K": 2e+20, "600 K": 5e+20, "900 K": 7e+20}, "seebeck_coefficient_at_that_power_factor_microvolt_per_K": {"300 K": 109, "600 K": 127, "900 K": 144}, "gap_of_these_bands_eV": 0.68}, "structure": {"cell": {"a": 15.122, "b": 4.122, "c": 7.157, "beta": 116.71}, "sites": [["Ag", "2a", 0, 0, 0], ["Hg", "2a", 0.2372, 0, 0.8821], ["Hg", "2a", 0.75, 0, 0.4318], ["In", "2a", 0.4938, 0, 0.464], ["S", "2a", 0.0462, 0, 0.6952], ["S", "2a", 0.3098, 0, 0.2952], ["S", "2a", 0.5638, 0, 0.2175], ["S", "2a", 0.8135, 0, 0.818]], "relaxed_in": "r²SCAN+rVV10", "starting_structure": "a calculated one, made by putting other elements into a structure from the Materials Project or the Crystallography Open Database and relaxing it with the learned potential PET-OMat"}, "ground_state": {"method": "r²SCAN+rVV10", "program": "dft", "energy_above_hull_meV_per_atom": 42, "magnetic_order": "none"}, "notes_on_the_results": {"notes": ["The bands are r²SCAN's, corrected by a fit to HSE06's own levels at 42 k-points. Near the edges the fit misses a point that is left out of it by about 3 meV, on average.", "The bands have a gap of 0.68 eV, against a gap of 0.07 eV in r²SCAN with spin–orbit coupling. HSE06 was made self-consistent on a thin k-mesh, which can widen a narrow gap by about 0.05 eV.", "Within 0.3 eV of their top, the valence bands have maxima at Γ (one valley).", "If the real crystal has a gap, even HSE06 may leave it too narrow or closed, since the structure was relaxed without one, which can move the bonds that set it.", "The undoped crystal's own electrons and holes change the coefficient by 10 μV/K or more up to 10¹⁹ per cm³ at 900 K, and the second set's often at heavier doping and lower temperature too. Those values hang on the gap, and on giving electrons and holes the same relaxation time.", "The undoped values hang on the gap, and the coefficient above all on the assumption that electrons and holes have the same relaxation time. At 600 K they hold only for a perfect crystal, since a real one's defects can outnumber so few carriers. At 300 K the gap is too wide for the sums to give them."]}, "run_times": {"this_property": ["r²SCAN single point, 2 runs (8 atoms): 7 s (48 k-points) and 52 s (480 k-points) on 4 vCPUs (Intel Xeon).", "r²SCAN single point with band energies, 2 runs (8 atoms, 240 k-points): 39 s (bands at 5 k-points) and 75 s (bands at 296 k-points) on 4 vCPUs (Intel Xeon).", "r²SCAN+SOC single point with band energies, 6 runs (8 atoms, 288 k-points): from 25 s (bands at 53 k-points) to 50 s (bands at 136 k-points) on 16 vCPUs (AMD EPYC), summing to 3.9 min.", "Gaussian-process model of a hybrid's correction to the bands, 3 runs: 2 to 3 s each on 4 vCPUs (AMD EPYC), summing to 7 s.", "HSE06+SOC single point with band energies, 2 runs (8 atoms, 30 k-points, light settings): 2.0 min (bands at 12 k-points) and 2.3 min (bands at 18 k-points) on 16 vCPUs (AMD EPYC).", "BoltzTraP2, band interpolation and Boltzmann transport (8 atoms, 12 bands, 372 irreducible k-points): 18 s on 4 vCPUs (AMD EPYC).", "BoltzTraP2, band interpolation and search for valleys (8 atoms, 12 bands, 372 irreducible k-points): 15 s on 4 vCPUs (AMD EPYC).", "Together these used 2.4 vCPU-hours."]}}